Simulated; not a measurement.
{"property": "capture of carriers at a defect's level", "host": "monoclinic ZrO₂", "formula": "ZrO2", "space_group": "P2_1/c", "defect": "As on a site of O", "symbol": "As_O", "level": "(0/-1)", "lies_on": "site 2 of O's 2 kinds (3 Zr at a mean 2.09 Å in the crystal)", "series": ["Capture at the levels of As_O in monoclinic ZrO₂", "Capture at the (0/-1) level of As_O in monoclinic ZrO₂, alone and with a neighbouring defect", "Capture at the (0/-1) level of defects on a site of O in monoclinic ZrO₂", "Capture at the (0/-1) level of As on an anion's site, in several hosts"], "method": "Every value is calculated by DFT, and not measured, in our plane-wave PAW DFT code. Each is under its method's name: the screened hybrid HSE06; DD-r²SCAN, which is r²SCAN with a share of 1/ε∞ = 0.206 of unscreened exact exchange; the middle-range hybrid HISS; or plain r²SCAN, whose gap is too narrow. The cell has 144 sites, on r²SCAN's lattice, with one mean-value k-point and smooth cutoffs centred on 510 eV (HSE06 and HISS) and 540 eV (DD-r²SCAN and r²SCAN). Each charge's start came from a search of many sites, shapes and spins in r²SCAN and HSE06. HSE06 relaxed those starts. To find two states that a downhill path joins, one charge's structure is then given the other charge and relaxed. Each method relaxed both states at those spins, and followed each along the line through the minima, with closed shells kept unpolarised. Lower electronic states were searched for at both minima's structures, and not at the other points. The points take a looser SCF tolerance than the default, which moved a test's energy by under 0.2 meV. Where the carrier leaves its orbital on the defect, the difference of the two curves is extended as a straight line. Levels have Kumagai and Oba's correction (Phys. Rev. B 89, 195205), and count from that method's own band edges. The ions beyond the cell are added, as a second vibration that a point charge displaces, to the relaxation energies, Huang–Rhys factors, light, barriers and cross-sections. Cross-sections follow Alkauskas, Yan and Van de Walle (Phys. Rev. B 90, 075202), on each method's anharmonic curves. All take HSE06's electron–phonon coupling with the bands within 26 meV of the edge, uncorrected for the cell's charge, and a point charge's Sommerfeld factor at HSE06's harmonic mean mass. That analysis is by our own code. There is no spin–orbit coupling, dispersion term, vibrational entropy or narrowing of the gap by vibrations.", "lab_check": {"result": "This kind missed most of the marks that were set before it was compared with measurements. Only its levels passed. The figures are HSE06's, mostly for Si, Ge and GaN, and no gate oxide or silicon nitride was checked.", "levels": "Passed in HSE06 and DD-r²SCAN, and missed in the other two. 55 of 57 were found, and missed by 0.13 eV on average (10% of the gap), and by up to 0.67. DD-r²SCAN's missed by 0.13, HISS's by 0.18 and r²SCAN's by 0.28. Differences within a host missed by 0.14 eV, which is 90% of their mean size, though those over 0.2 eV had the right sign in 93% of pairs. The only three in oxides (Ga₂O₃ and ZnO) were all about 0.4 eV too shallow (34 to 71% of their depth). HSE06's gaps of GaN and AlN are 8% too narrow, and the other hybrids' 5 to 16% too wide. Oxides' gaps may be further off.", "relaxation_energies": "Missed. 20 were too large by 0.17 eV on average (53% of the measured mean), as an offset and not a factor, and the other hybrids' were larger still. In GaN about 0.07 eV of that comes from how the measured ones are defined. Changes within a host were good to 28%, and those over 0.1 eV had the right sign in 96% of pairs. Ten phonon energies were 37% too low, largely as they leave out the ions beyond the cell.", "light": "Missed. All 16 energies were too low, by 0.45 eV on average (17%; DD-r²SCAN's missed by 12% and HISS's by 11%) and by up to 1.3 in ZnO, though changes over 0.2 eV within a host all had the right sign. Ten widths in GaN were within 11% on average, but their order was unreliable.", "cross_sections": "Missed badly. 30 of 44 got a value. The 16 that release under three times their relaxation energy were off by a median factor of 10, and by up to 10⁵. The other 14 were off by a median factor of about 6,000, and by up to 10¹⁰ or more, nearly all too low, as were all 7 at attractive centres.", "barriers": "Missed. The cross-sections' own had a value for only 11, which missed by 0.02 eV on average, or as much as their size. Of the 16 classical barriers on the curves, 8 were under 0.1 eV, and the rest were 0.12 to 2.3 eV. So a high barrier or a small cross-section here doesn't show that the real capture is slow."}, "known_error": "A random sample, of 69 levels of 25 defects, was repeated in HSE06 in a cell about twice as large, at one k-point. In gaps over 2 eV the levels moved by 0.3% of the gap on average, the relaxation energies by 1.5% of their mean and the barriers by 5% of theirs. In narrower gaps those were 1.3%, 7% and 27%, the last mostly in a few cases. Cross-sections typically moved under twofold, but at worst by over 10⁵ (in Ge). By the later, fuller set of those repeats, about one in nine distances between the minima, and one in seven Huang–Rhys factors, moved by 10% or more. Searching 26 crossings in all coordinates changed their barriers by about 20% of their mean, and lowered 5 by over 0.1 eV. In a small cell, VASP's HSE06 repeated 172 sums of the two relaxation energies to 0.3% of their mean in the wider gaps, and to 0.5% in the narrower. In one more it ended in another electronic state, and was 55% higher. A barrier that rests on an extended curve is rough. Searching 47 defects again, with three times the random moves, found a state that was over 0.1 eV lower at 5 of their 154 stable charges (3%), all in oxides.", "definitions": "Q is the mass-weighted distance along the straight line from the higher charge's minimum (x = 0) to the lower's (x = 1). A charge's relaxation energy is its energy at the other's structure above its own minimum. Its phonon energy is from the cell's curvature along Q about that minimum, and its Huang–Rhys factor counts the phonons in its relaxation. A barrier on the curves is the least classical energy at which the two states meet, with the carrier at its band's edge. Tunnelling or a crossing off the line can make a real activation energy far lower, and a repulsive centre's field adds to it. Marcus's is (released − λ)²/4λ, for the mean relaxation energy λ, where the two are within twofold. A capture is inverted if it releases more than the final charge's relaxation energy. Light's energies are vertical ones, between the level and that band's edge. They're given where they lie in the gap and both charges keep the carrier on the defect, and don't show that it glows. A width is at half height, for a Gaussian. It takes one vibration along the line for all those in the cell, and so is narrower than they would give wherever soft and stiff ones both take part. A cross-section is for direct capture by many phonons alone, into one final structure, and is the coefficient over √(3kT/m), with the density-of-states mass. It leaves out capture through excited or hydrogen-like states, other vibrations, Auger capture and light, so a real one can be far larger. The carrier is taken to be in its band, though many oxides trap holes by themselves. A host's atom between the sites, with an empty site beside it, has sometimes just swung aside by about 1 Å, with its bonds whole. A small v is a vacancy.", "notes_with_values_in_HSE06_unless_they_name_another_method": ["In this host HSE06 traps a hole with no defect, about 0.18 eV from its band's edge. So a defect binds one only by as much as its level is deeper than that."], "band_gap_eV": {"HSE06": 5.29, "DD-r²SCAN": 6.01, "HISS": 6.14, "r²SCAN": 4.15}, "level_above_valence_band_eV": {"HSE06": 3.38, "DD-r²SCAN": 3.77, "HISS": 3.98, "r²SCAN": 2.64}, "distance_between_the_minima_u½Å": {"HSE06": 2.23, "DD-r²SCAN": 2.15, "HISS": 2.2, "r²SCAN": 2.09}, "longest_move_of_an_atom_Å": {"HSE06": 0.16, "DD-r²SCAN": 0.15, "HISS": 0.16, "r²SCAN": 0.14}, "part_of_each_relaxation_energy_from_ions_beyond_the_cell_eV": 0.27, "states": [{"charge": 0, "net_spin_μB": 1, "structure_in_HSE06": "One As lies between the sites, with 4 Zr at 2.49 to 2.83 Å and 8 O at 2.60 to 3.03 Å. A 3-fold site of O is empty, 1.03 Å from the As. Only an atom's twelve nearest neighbours are counted, and others may be as near as the last.", "relaxation_energy_eV": {"HSE06": 0.89, "DD-r²SCAN": 0.9, "HISS": 0.94, "r²SCAN": 0.83}, "phonon_energy_meV": {"HSE06": 32, "DD-r²SCAN": 33, "HISS": 34, "r²SCAN": 32}, "Huang_Rhys_factor": {"HSE06": 22.0, "DD-r²SCAN": 22.0, "HISS": 23.0, "r²SCAN": 20.0}}, {"charge": -1, "net_spin_μB": 0, "structure_in_HSE06": "One As lies 0.92 Å from a 3-fold site of O, with 5 Zr at 2.46 to 3.07 Å and 7 O at 2.74 to 2.99 Å. Only an atom's twelve nearest neighbours are counted, and others may be as near as the last.", "relaxation_energy_eV": {"HSE06": 0.91, "DD-r²SCAN": 0.92, "HISS": 0.97, "r²SCAN": 0.83}, "phonon_energy_meV": {"HSE06": 34, "DD-r²SCAN": 35, "HISS": 36, "r²SCAN": 34}, "Huang_Rhys_factor": {"HSE06": 22.0, "DD-r²SCAN": 22.0, "HISS": 23.0, "r²SCAN": 20.0}}], "electron_capture": {"reaction": "As_O(0) + e⁻ → As_O(-1)", "centre": "neutral", "energy_released_eV": {"HSE06": 1.91, "DD-r²SCAN": 2.24, "HISS": 2.15, "r²SCAN": 1.51}, "Marcus's_barrier_eV": {"HSE06": 0.28, "DD-r²SCAN": 0.49, "HISS": 0.37, "r²SCAN": 0.14}, "emitted_light_eV": {"HSE06": 0.99, "DD-r²SCAN": 1.32, "HISS": 1.18, "r²SCAN": 0.67}, "its_width_at_0_K_eV": {"HSE06": 0.49, "DD-r²SCAN": 0.5, "HISS": 0.51, "r²SCAN": 0.48}, "absorbed_light_that_frees_the_carrier_eV": {"HSE06": 2.79, "DD-r²SCAN": 3.14, "HISS": 3.09, "r²SCAN": 2.34}, "direct_multiphonon_cross_section_at_300_K_cm²": {"HSE06": 1.1e-17, "DD-r²SCAN": 1.7e-19, "HISS": 1.6e-18, "r²SCAN": 2.1e-16}, "its_range_among_the_hybrids_in_decades": 1.8, "in_HSE06": {"coupling_eV_per_u½Å": 0.017, "coupling_taken_at": "As_O(-1)", "Sommerfeld_factor_at_300_K": 1.0, "coefficient_at_300_K_cm³_per_s": 7.5e-11, "cross_section_cm²": {"150 K": 4.5e-18, "450 K": 3e-17}, "its_activation_energy_near_300_K_eV": 0.05}}, "hole_capture": {"reaction": "As_O(-1) + h⁺ → As_O(0)", "centre": "attractive", "energy_released_eV": {"HSE06": 3.38, "DD-r²SCAN": 3.77, "HISS": 3.98, "r²SCAN": 2.64}, "barrier_rests_on_an_extended_curve_in": "HSE06, DD-r²SCAN, HISS and r²SCAN", "barrier_on_the_curves_eV": {"DD-r²SCAN": "over 2.5", "HISS": "over 2.5"}, "Marcus's_barrier_eV": {"HSE06": 1.71, "DD-r²SCAN": 2.24, "HISS": 2.4, "r²SCAN": 0.99}, "emitted_light_eV": {"HSE06": 2.5, "DD-r²SCAN": 2.87, "HISS": 3.04, "r²SCAN": 1.82}, "its_width_at_0_K_eV": {"HSE06": 0.49, "DD-r²SCAN": 0.49, "HISS": 0.5, "r²SCAN": 0.48}, "absorbed_light_that_frees_the_carrier_eV": {"HSE06": 4.3, "DD-r²SCAN": 4.69, "HISS": 4.95, "r²SCAN": 3.48}, "doubts_on_the_cross_section": "In HSE06 the capture releases over three times its relaxation energy, where one vibration gives far too little, and other routes usually take over. An attractive centre often captures much faster through its hydrogen-like states.", "direct_multiphonon_cross_section_at_300_K_cm²": {"HSE06": "under 1e-24", "DD-r²SCAN": "under 1e-24", "HISS": "under 1e-24", "r²SCAN": 3e-23}, "in_HSE06": {"coupling_eV_per_u½Å": 0.0065, "coupling_taken_at": "As_O(0)", "Sommerfeld_factor_at_300_K": 13.0}}, "agreement_between_methods": {"the_level_lies": {"in the gap's upper half": "HSE06, DD-r²SCAN, HISS and r²SCAN"}, "the_lower_barrier_on_the_curves_is": {"the electron's": "HSE06, DD-r²SCAN, HISS and r²SCAN"}, "the_electron's_capture_is": {"inverted": "HSE06, DD-r²SCAN, HISS and r²SCAN"}, "the_hole's_capture_is": {"inverted": "HSE06, DD-r²SCAN, HISS and r²SCAN"}, "range_of_λ_among_the_hybrids_as_percent_of_its_mean": 6}, "atoms_in_HSE06": {"orbital_that_takes_the_carrier": "By Löwdin's projections at x = 0.5 and one k-point, which can make like atoms differ, it has 51% on As1 (mostly p), 9% on Zr2 (mostly d) and 6% on Zr1 (mostly d), and 2% on the half of the atoms that is furthest from the defect.", "bonds_and_near_distances_that_change_most_Å_from_0_to_-1": ["Zr1–As1 2.834 → 2.660", "Zr6–O6 2.237 → 2.121", "Zr2–O1 2.293 → 2.375", "Zr4–As1 2.774 → 2.843", "Zr5–O1 2.320 → 2.254", "Zr2–As1 2.528 → 2.472"], "columns": "atom | place at x = 0, in Å from the defect's middle | move to x = 1, in Å | moments at x = 0 and 1, in μB | Bader charges likewise", "nearest_atoms": ["As1 | 0.14 0.26 -0.42 | 0.07 -0.02 0.14 | 0.49 0.00 | -0.84 -1.26", "Zr1 | 0.60 0.43 2.37 | -0.01 0.02 -0.03 | 0.06 0.00 | 2.63 2.57", "Zr2 | 1.26 -2.01 -0.36 | -0.03 -0.01 -0.02 | 0.10 0.00 | 2.54 2.50", "Zr3 | -2.19 0.93 0.14 | 0.07 0.00 -0.02 | 0.02 0.00 | 2.54 2.52", "O1 | 2.15 -0.80 1.37 | 0.07 0.00 0.03 | 0.01 0.00 | -1.40 -1.40", "O2 | -1.18 1.45 2.03 | -0.01 0.01 0.03 | 0.01 0.00 | -1.35 -1.35", "O3 | -0.90 2.64 -0.47 | -0.06 0.06 -0.01 | 0.04 0.00 | -1.33 -1.34", "O4 | 0.47 -1.40 -2.42 | 0.04 -0.05 -0.09 | 0.07 0.00 | -1.32 -1.34", "O5 | -0.57 -1.10 2.99 | 0.00 0.01 0.02 | 0.00 0.00 | -1.34 -1.35", "Zr4 | 1.44 0.38 -2.87 | -0.02 -0.03 0.02 | 0.00 0.00 | 2.66 2.66", "O6 | 1.71 1.99 1.13 | 0.08 0.10 0.07 | 0.06 0.00 | -1.39 -1.39", "Zr5 | 3.26 0.81 0.11 | -0.06 -0.01 0.03 | 0.01 0.00 | 2.72 2.70", "Zr6 | 2.86 3.01 2.75 | 0.01 0.02 0.01 | 0.01 0.00 | 2.73 2.73"]}, "curves_in_HSE06": {"columns": "x | Q in u½Å | the cell's energy in eV above its own minimum, of As_O(0) | of As_O(-1). Brackets mark a point that the curve leaves out, as one charge's electrons are changing their state there or before it, and a dash one that wasn't obtained.", "points": ["-2.14 | -4.76 | 2.530 | –", "-1.54 | -3.43 | 1.387 | (3.521)", "-1.00 | -2.23 | 0.595 | 2.373", "-0.48 | -1.07 | 0.138 | 1.361", "0.00 | 0.00 | 0.000 | 0.644", "0.25 | 0.56 | 0.038 | 0.367", "0.50 | 1.11 | 0.153 | 0.165", "0.75 | 1.67 | 0.345 | 0.042", "1.00 | 2.23 | 0.617 | 0.000", "1.46 | 3.25 | 1.323 | 0.146", "1.92 | 4.29 | (2.313) | 0.610", "2.39 | 5.32 | (3.517) | 1.411", "2.86 | 6.38 | – | 2.614"]}, "host_crystal": {"primitive_cell_Å": ["5.1534 0.0000 -0.0098", "0.0000 5.2249 0.0000", "-0.8617 0.0000 5.2606"], "supercell_matrix": [[-1, -2, -1], [1, -2, 1], [-2, 1, 1]], "nearest_image_Å": 12.5, "means_over_directions_in_r²SCAN": {"optical_permittivity": 4.86, "static_permittivity": 20.1, "mean_longitudinal_optical_phonon_meV": 87}, "masses_of_one_band_and_valley_in_HSE06": {"electron": {"density_of_states": 3.1, "harmonic_mean": 1.4}, "hole": {"density_of_states": 3.3, "harmonic_mean": 2.6}}}, "notes_on_the_results": {"notes_with_values_in_HSE06_unless_they_name_another_method": ["In As_O(0), As has left its site.", "As_O(0) is never the lowest charge (a negative U), by at least 0.20 eV: +1 and -1 are equal at 3.58 eV from the valence band's edge."]}, "run_times": ["HSE06 relaxation and search for lower electronic states in our DFT code, 3 runs (144 atoms): 26 to 31 s each on one H100.", "HSE06 in our DFT code: both charges' relaxations, the points of both curves, and the searches for lower electronic states (144 atoms): 181 s on one H100.", "HSE06 relaxation of the perfect supercell, and band edges in the primitive cell, in our DFT code (144 atoms): 16 s on one H200.", "HSE06 electron–phonon couplings with the band edges in our DFT code (144 atoms): 128 s on one H100.", "DD-r²SCAN in our DFT code: both charges' relaxations, the points of both curves, and the searches for lower electronic states (144 atoms): 242 s on one H100.", "DD-r²SCAN relaxation of the perfect supercell, and band edges in the primitive cell, in our DFT code (144 atoms): 24 s on one H200.", "HISS in our DFT code: both charges' relaxations, the points of both curves, and the searches for lower electronic states (144 atoms): 234 s on one H100.", "HISS relaxation of the perfect supercell, and band edges in the primitive cell, in our DFT code (144 atoms): 33 s on one H200.", "r²SCAN in our DFT code: both charges' relaxations, the points of both curves, and the searches for lower electronic states (144 atoms): 812 s on 32 vCPUs (AMD EPYC 9755).", "r²SCAN relaxation of the perfect supercell, and band edges in the primitive cell, in our DFT code (144 atoms): 12 s on 32 vCPUs (AMD EPYC)."]}